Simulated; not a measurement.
{"film": "amorphous In₂O₃", "defect": "one added H", "method": "Plane-wave PAW DFT in VASP 6.6.1, with the potentials In_d, Ga_d_GW, Zn, O and H, at 450 eV, in a periodic amorphous cell of about 72 metal atoms, made self-consistent at the one k-point (¼, ¼, ¼). Each run begins with a rough one in PBEsol, which in a charged cell gives a BRMIX warning, as it starts from neutral atoms. Every run is a single point at a structure that r²SCAN relaxed in our DFT code, in a cell that a learned potential had quenched. A defect's structure is a minimum from a search about one site. It needn't be the lowest there, nor its charge the stable one. The cell has one defect for about 100 O, and a uniform background cancels any charge. Its O are matched to the perfect film's by the least movement, which also names any vacant site, and a distance from the defect is from the nearest of that site and its H. r²SCAN and LAK are meta-GGAs, and HSE06 is a screened hybrid. A quadrupole coupling, as NMR sees it, is C_Q = eQV_zz/h, where V_zz is the largest principal value in size of the electric field gradient at the nucleus, with the atoms at rest and no spin. η is that tensor's asymmetry, from 0 to 1, and near 1 the sign of C_Q means little. Q is 2.85783 for ²H, −25.58 for ¹⁷O, 772 for ¹¹⁵In, 107 for ⁷¹Ga and 122 for ⁶⁷Zn, in mb (Pyykkö, Mol. Phys. 116, 1328, 2018), the last good to 8%. The cores are frozen, so their polarisation is left out. The atoms described are any H, any hydroxyl's O, the nearest metal to any H on metal and, where electrons are trapped, the nearby metal or pair of metals whose spheres gain most s electrons in r²SCAN. Beside an H, those must also match the metals that hold the electrons in our DFT code. If that leaves no O or no metal, the most changed one is added, which is that within 4 Å whose 1s level the defect moves most, up or down. In, Ga and Zn count as bonded to O within 2.65, 2.35 and 2.5 Å, and to H within 2.45, 2.2 and 2.25, and H to O within 1.3.", "film's_making": "The film is modelled by 7 cubic, periodic and stoichiometric cells of 180 atoms, with no surface and no hydrogen of their own. A learned potential cooled each from a melt, at 30 K/ps from 1,900 to 700 K, at no pressure. Most compositions were cooled more slowly, but those like this one then tend to crystallise. 5 more of this film's cells were dropped for beginning to crystallise. r²SCAN relaxed the cells to zero pressure, though a cube keeps a shear stress of about 1 GPa, and aged them: it put a vacancy (neutral, and +2) or a proton at each O, or a hydride beside each metal atom, relaxed, undid that and relaxed again, and kept any form that was over 0.04 eV lower with no O–O or metal–metal bond. A wider search can still find lower ones. A sputtered or ALD film isn't made so, and its structure may differ.", "known_errors": "Against PySCF's r²SCAN with all electrons in 11 small molecules, the gradients at In, Ga and Zn were on average 10 to 12% too small with the usual potentials, and 2 to 4% with semicore ones, which free the next s and p shells. With either they were about 4% too small at O, and 3% too large at H. In four cells of amorphous InGaZnO₄, semicore potentials raised In's by 10%, Ga's by 9% and Zn's by 4%. No value here is corrected for that. In five defects' cells with the usual potentials, a cutoff of 600 eV or four k-points moved an element's in r²SCAN by under 1% on average. No larger cell was tried, and no second code has repeated a film.", "lab_check": "Against seven measured couplings of Zn, Ga and O in crystalline oxides and hydroxides, r²SCAN's median miss was 20%, which misses our bar of 15%, LAK's 20% and HSE06's 18%. r²SCAN's were 20 to 26% too small at three Ga, 43% at the one Zn, and up to 17% too large at three O. With semicore potentials, which we tried afterwards, its median miss was 18%. We found none at In or H, or in a film.", "series": "Quadrupole couplings: added H atoms in amorphous In₂O₃", "cell": {"name": "cell 1, site 159", "atoms_with_no_defect": "In72 O108", "side_Å": 13.46, "film's_density_g/cm³": 6.77}, "charge": "−1", "hydrogen_is": "a hydroxyl", "atoms_within_4_Å_of_the_defect_or_described_below,_by_their_numbers_in_this_cell,_xyz_in_Å": "H 180: 0.00 0.00 0.00; O 85: -0.71 -0.05 0.69; O 116: 1.49 -0.45 -0.94; In 52: 0.43 -0.04 2.56; In 32: -1.96 -1.88 -0.13; In 8: -2.76 1.03 0.40; O 110: -2.57 0.08 -1.55; O 136: 1.45 -1.79 1.98; O 83: 0.45 2.12 -2.34; In 55: 2.61 -1.85 0.20; O 165: -0.82 -2.61 -1.69; In 57: 0.91 -1.78 -2.55; In 14: 2.22 1.09 -2.17; O 88: -1.75 2.91 0.43; In 59: 0.20 3.28 1.29; In 17: -1.32 1.21 -3.06; O 159: -0.28 2.10 3.04; O 117: -3.44 -0.85 1.10; O 114: -1.63 -2.94 1.58; O 102: -0.74 -0.72 -3.84; In 56: 3.05 2.59 1.29", "about_this_form": ["In r²SCAN this form's highest filled level lies over the conduction edge or within 0.3 eV of it, so in a larger cell the band may take its electrons.", "Its H is bonded as at charge +1, and metals nearby trap the two further electrons. Except in Ga-rich films with no In, such forms nearly always lie over their site's form at +1 in HSE06, even with the Fermi level at the conduction edge.", "The film doesn't go back once this defect is undone, so its changes include a lasting rearrangement."], "nuclei": [{"nucleus": "²H of atom 180", "is": "a hydroxyl's H", "neighbours_(and_how_many_O_each_metal_has)": "nearest O at 0.992 and 1.81 Å; its O has In at 2.19 Å (5 O), In at 2.34 Å (6 O), In at 2.37 Å (6 O)", "C_Q_MHz": {"r²SCAN": 0.218, "LAK": 0.216, "HSE06": 0.218}, "η": {"r²SCAN": 0.08, "LAK": 0.08, "HSE06": 0.08}}, {"nucleus": "¹⁷O of atom 85", "is": "a hydroxyl's O", "neighbours_(and_how_many_O_each_metal_has)": "In at 2.19 Å (5 O), In at 2.34 Å (6 O), In at 2.37 Å (6 O); H at 0.992 Å", "from_the_defect_Å": 0.99, "in_the_perfect_film": "In at 2.15 Å (6 O), In at 2.15 Å (5 O), In at 2.22 Å (6 O), In at 2.60 Å (5 O)", "moved_from_there_Å": 0.28, "in_the_perfect_film_in_r²SCAN": {"C_Q_MHz": 3.4, "η": 0.75}, "C_Q_MHz": {"r²SCAN": -4.65, "LAK": -4.93, "HSE06": 4.73}, "η": {"r²SCAN": 0.98, "LAK": 0.85, "HSE06": 0.96}}, {"nucleus": "¹¹⁵In of atom 59", "is": "a metal with a share of the trapped electrons", "neighbours": "O at 2.16, 2.17, 2.26 and 2.28 Å; nearest metal In at 2.93 Å", "from_the_defect_Å": 3.53, "in_the_perfect_film": "O at 2.02, 2.07, 2.11, 2.29 and 2.60 Å; nearest metal In at 3.20 Å", "moved_from_there_Å": 1.57, "s_electrons_gained_in_r²SCAN": 0.1, "in_the_perfect_film_in_r²SCAN": {"C_Q_MHz": -315, "η": 0.98}, "C_Q_MHz": {"r²SCAN": 204, "LAK": 206, "HSE06": 218}, "η": {"r²SCAN": 0.53, "LAK": 0.61, "HSE06": 0.56}}, {"nucleus": "¹¹⁵In of atom 56", "is": "a metal with a share of the trapped electrons", "neighbours": "O at 2.18, 2.20, 2.25 and 2.29 Å; nearest metal In at 2.93 Å", "from_the_defect_Å": 4.2, "in_the_perfect_film": "O at 2.10, 2.17, 2.18, 2.20, 2.32 and 2.52 Å; nearest metal In at 3.37 Å", "moved_from_there_Å": 0.2, "s_electrons_gained_in_r²SCAN": 0.1, "in_the_perfect_film_in_r²SCAN": {"C_Q_MHz": 271, "η": 0.16}, "C_Q_MHz": {"r²SCAN": 144, "LAK": -152, "HSE06": -153}, "η": {"r²SCAN": 0.97, "LAK": 0.9, "HSE06": 0.98}}], "other_atoms_within_4_Å": {"columns": "the atom (and its neighbours), its distance from the defect in Å, C_Q in MHz in the perfect film in r²SCAN, the same here in r²SCAN, LAK and HSE06, and η here in r²SCAN", "rows": ["O 116 (In3) 1.81 4.52 -2.52 -2.32 -2.68 0.97", "In 52 (5 O) 2.60 149 255 252 267 0.50", "In 32 (6 O) 2.72 -182 261 258 274 0.87", "In 8 (6 O) 2.97 173 206 205 216 0.93", "O 110 (In4) 3.00 -2.25 2.75 2.59 2.90 0.67", "O 136 (In3) 3.04 3.91 4.06 3.68 4.34 0.06", "O 83 (In3) 3.19 3.90 3.83 3.58 3.97 0.31", "In 55 (5 O) 3.21 241 198 195 210 0.19", "O 165 (In3) 3.21 -2.29 -2.50 -2.25 -2.68 0.62", "In 57 (6 O) 3.24 198 123 123 129 0.41", "In 14 (6 O) 3.29 237 262 259 276 0.86", "O 88 (In4) 3.42 3.08 1.94 1.77 2.07 0.76", "In 17 (6 O) 3.54 -164 187 185 195 0.94", "O 159 (In4, was In3) 3.71 4.58 2.72 2.54 2.74 0.81", "O 117 (In4) 3.71 4.03 3.60 3.39 3.77 0.19", "O 114 (In3) 3.71 4.31 4.59 4.18 4.90 0.69", "O 102 (In4) 3.98 2.00 1.26 1.18 1.36 0.92"]}, "run_times": ["r²SCAN ground state, with core levels and field gradients, in VASP, 2 runs (180 to 181 atoms): 573 to 620 s each on 16 vCPUs (Intel Xeon).", "LAK ground state, with core levels and field gradients, in VASP (181 atoms): 835 s on 16 vCPUs (AMD EPYC).", "HSE06 ground state, with core levels and field gradients, in VASP (181 atoms): 3,103 s on 16 vCPUs (AMD EPYC)."]}